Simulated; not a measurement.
{"formula": "La6MgGa", "space_group": "I4/mmm", "property": "electric field gradients and quadrupole couplings", "method": {"name": "r²SCAN", "program": "dft", "known_error": "In our tests on 74 crystals, none a known magnet or with a U, 83 quadrupole couplings lay typically 10% from the measured ones, but small ones can be far off, and in four salts with nearly degenerate d orbitals Fe's Mössbauer splittings were mostly 1.6 to 3 times too large."}, "notes": ["The gradients are for atoms at rest. Vzz is the tensor's principal value of largest size. A coupling is the size of eQVzz/h, for the isotope's tabulated quadrupole moment Q (Stone, IAEA, INDC(NDS)-0833, 2021). A site's number counts its element's sites in the structure's order.", "The gradients are those of the magnetic state, whose order, uneven filling of the orbitals or slight distortion can give a site a gradient or an asymmetry that the structure's symmetry forbids. Where it makes a site's atoms differ, the largest is given. An NQR line leaves out the hyperfine field of that order, which would split it.", "The remaining notes are on the crystal's structure and ground state.", "r²SCAN can give a metal moments that are too large, or that the real one lacks, and can choose the wrong order."], "caution": "Some of these results are doubtful; see the notes after them.", "values": {"sites": {"La1": {"Vzz_1e21_V_per_m2": 2.32, "asymmetry": 0.0, "isotope": "139La", "quadrupole_coupling_size_MHz": 11.6, "highest_NQR_line_MHz": 2.48}, "La2": {"Vzz_1e21_V_per_m2": -4.39, "asymmetry": 0.69, "isotope": "139La", "quadrupole_coupling_size_MHz": 21.9, "highest_NQR_line_MHz": 4.45}, "Mg": {"Vzz_1e21_V_per_m2": -0.72, "asymmetry": 0.0, "isotope": "25Mg", "quadrupole_coupling_size_MHz": 3.49, "highest_NQR_line_MHz": 1.05}, "Ga": {"Vzz_1e21_V_per_m2": -1.64, "asymmetry": 0.0, "Vzz_axis": "along c", "isotope": "69Ga", "quadrupole_coupling_size_MHz": 6.77, "highest_NQR_line_MHz": 3.38}}}, "structure": {"cell": {"a": 5.506, "c": 17.849}, "sites": [["La", "4e", 0, 0, 0.2503], ["La", "8g", 0, 0.5, 0.105], ["Mg", "2a", 0, 0, 0], ["Ga", "2b", 0, 0, 0.5]], "relaxed_in": "r²SCAN", "starting_structure": "a calculated one from the Alexandria database"}, "ground_state": {"method": "r²SCAN", "program": "dft", "energy_above_hull_meV_per_atom": 33, "magnetic_order": "antiferromagnetic"}, "notes_on_the_results": {"notes": ["By Löwdin's projections, Ga's p orbital along the axis of Vzz holds 0.82 electrons, and the two across it 0.80 each on average. These counts move charge from anions to cations, so they compare only between sites with like neighbours, and to about 0.03 electron. In our tests an imbalance of under 0.2 electron followed the gradient poorly.", "At La1, La2 and Mg, a coarser mesh of k-points may change the gradient by up to a quarter, or by 0.04 × 10²¹ V/m² where it is small."]}, "run_times": {"this_property": ["r²SCAN single point with electric field gradients, 2 runs (16 atoms, spin-polarised): 82 s (243 k-points) and 2.1 min (384 k-points) on 16 vCPUs (AMD EPYC).", "r²SCAN single point (16 atoms, 243 k-points, spin-polarised): 97 s on 16 vCPUs (AMD EPYC).", "Together these used 82 vCPU-minutes."]}}